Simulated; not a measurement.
{"formula": "RbLiHgS2", "space_group": "I-4m2", "property": "relaxed structure and formation energy", "method": {"name": "r²SCAN+rVV10", "program": "dft"}, "notes": ["A learned potential took the relaxation's first steps, and DFT finished it. No distortion of lower symmetry was looked for, except any that an order of spins or orbitals brings, so the crystal may be unstable against one.", "The values with spin–orbit coupling rest on a further run, with no atom moved. All the others leave it out.", "The hull is built from a list of measured and predicted phases of these elements, in the same method. Most of those were relaxed by a learned potential and then loosely by DFT, which in a few left the potential's cell as it was.", "Our list of phases has no other structure of this formula, so none was compared.", "The gap in r²SCAN+rVV10 is typically 20 to 30% too narrow, by our tests."], "values": {"formation_energy_eV_per_atom": -1.027, "energy_above_hull_meV_per_atom": 0, "cohesive_energy_eV_per_atom": 2.9, "band_gap_eV": 1.5, "gap_is_direct": true, "least_direct_gap_eV": 1.5, "density_g_per_cm3": 4.99, "volume_Å3_per_atom": 23.78, "magnetic_order": "none", "formation_energy_with_spin_orbit_eV_per_atom": -1.036, "band_gap_with_spin_orbit_eV": 1.49, "least_direct_gap_with_spin_orbit_eV": 1.49, "dimensions_of_bonding": 3, "is_polar": false, "nearest_neighbours_Å": {"Hg–S": 2.56, "Li–S": 2.56, "Rb–S": 3.52}, "neighbours": {"Rb": "8 S at 3.52 Å [RbS₈ cube]", "Li": "4 S at 2.56 Å and 4 Hg at 2.95 Å [LiS₄ tetrahedron]", "Hg": "4 S at 2.56 Å and 4 Li at 2.95 Å [HgS₄ tetrahedron]", "S": "2 Li at 2.56 Å, 2 Hg at 2.56 Å and 4 Rb at 3.52 Å"}, "lowest_mixture_of_other_formulas": [{"formula": "Rb2Hg3S4", "space_group": "Ibam", "share_of_atoms": 0.45, "formation_energy_eV_per_atom": -0.713, "structure_is_by_analogy": true}, {"formula": "Li2S", "space_group": "Fm-3m", "share_of_atoms": 0.3, "formation_energy_eV_per_atom": -1.511, "structure_is_from": "the Materials Project"}, {"formula": "Rb2HgS2", "space_group": "Pbam", "share_of_atoms": 0.25, "formation_energy_eV_per_atom": -1.011, "structure_is_from": "our own calculations"}], "energy_above_that_mixture_meV_per_atom": 0}, "structure": {"cell": {"a": 4.17, "c": 13.675}, "sites": [["Rb", "2a", 0, 0, 0], ["Li", "2c", 0, 0.5, 0.25], ["Hg", "2d", 0, 0.5, 0.75], ["S", "4e", 0, 0, 0.359]], "relaxed_in": "r²SCAN+rVV10", "before_relaxation": {"source": "a calculated one, made by putting other elements into a structure from the Materials Project or the Crystallography Open Database and relaxing it with the learned potential PET-OMat", "space_group": "I-4m2", "cell": {"a": 4.244, "c": 14.101}, "sites": [["Rb", "2a", 0, 0, 0], ["Li", "2c", 0, 0.5, 0.25], ["Hg", "2d", 0, 0.5, 0.75], ["S", "4e", 0, 0, 0.3561]]}}, "notes_on_the_results": {"notes": ["Through its 4 S, Li shares edges with 4 Hg, and corners with 4 Li (Li–S–Li 109°). Through its 4 S, Hg shares edges with 4 Li, and corners with 4 Hg (Hg–S–Hg 109°). That count leaves out Rb.", "The formation energy is relative to bcc Rb, bcc Li, solid Hg and orthorhombic S₈.", "No moments survive from a start with parallel spins.", "The band gap is direct, at Γ."], "on_the_method": {"known_error": "On compounds with a large volume per atom in our tests, it missed measured formation enthalpies by 0.06 eV per atom and volumes by 1.7% on average. Its competing phases and elements may have used any of our builds. Put on one zero, their energies agreed within 0.13 meV per atom in nine of ten, but about one magnetic run in fifty ended in another state."}}, "run_times": {"relaxation_and_ground_state": ["The learned potential PET-MAD, first guess at the structure, which DFT may not use (5 atoms): 9 s on 4 vCPUs (Intel Xeon).", "r²SCAN+rVV10 single point, 3 runs (5 atoms): from 10 s (72 k-points, spin-polarised) to 13 s (400 k-points) on 4 vCPUs (Intel Xeon), summing to 33 s.", "r²SCAN+rVV10 relaxation (5 atoms, 72 k-points, 6 steps): 13 s on 4 vCPUs (Intel Xeon).", "r²SCAN+rVV10 single point with band energies, 2 runs (5 atoms, 72 k-points): 9 s (bands at 54 k-points) and 9 s (bands at 3 k-points) on 4 vCPUs (Intel Xeon).", "r²SCAN+rVV10+SOC single point with band energies (5 atoms, 75 k-points, bands at 7 k-points): 18 s on 4 vCPUs (Intel Xeon).", "Together these used 6.1 vCPU-minutes."]}}